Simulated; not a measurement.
{"formula": "BaO2", "space_group": "Pnma", "property": "electronic permittivity and Born charges", "method": {"name": "HSE06 perturbation theory, with the ions held, on the structure from r²SCAN", "program": "dft", "known_error": "In our tests of HSE06 on 19 crystals without moments, the electronic permittivity was typically 2% from the measured one, and at worst 35% too low."}, "notes": ["The indices and the reflectance, at normal incidence, hold well below the gap and above the vibrations, and the polarisability is by Clausius and Mossotti's relation. A single permittivity is a mean over directions, and the single index and the reflectance follow from the mean electronic permittivity. The principal indices are listed lowest first, and the birefringence is their spread.", "Tensors have x along a and y in the plane of a and b, and a Born tensor is that of the atom at its site's listed position, with a row for each direction of the field. An element's sites are numbered in the structure's order.", "The structure's stability wasn't tested in HSE06.", "The remaining notes are on the crystal's structure and ground state.", "The gap in r²SCAN is typically 20 to 30% too narrow, by our tests."], "structure": {"cell": {"a": 8.6, "b": 5.367, "c": 4.332}, "sites": [["Ba", "4c", 0.1238, 0.25, 0.1607], ["O", "4c", 0.3124, 0.25, 0.6013], ["O", "4c", 0.4293, 0.25, 0.8481]], "relaxed_in": "r²SCAN", "starting_structure": "a guess, made by putting other elements into another crystal's structure, and relaxing or resizing it with learned potentials"}, "values": {"electronic_permittivity": 3.31, "refractive_index": 1.82, "principal_refractive_indices": [1.784, 1.829, 1.842], "birefringence": 0.057, "reflectance_below_the_gap": 0.084, "electronic_polarisability_Å3_per_formula_unit": 5.19, "electronic_permittivity_tensor": [[3.34, 0, 0], [0, 3.18, 0], [0, 0, 3.39]], "born_charges_e": [{"site": "Ba", "mean": 2.85, "tensor": [[2.79, 0, 0.15], [0, 2.89, 0], [0.14, 0, 2.88]]}, {"site": "O1", "mean": -1.44, "tensor": [[-1.42, 0, -0.12], [0, -1.53, 0], [-0.02, 0, -1.37]]}, {"site": "O2", "mean": -1.41, "tensor": [[-1.37, 0, -0.01], [0, -1.36, 0], [0.04, 0, -1.51]]}]}, "measured": ["Measured on BaO2 (I4/mmm): refractive index 1.85 (at 589 nm, greatest principal value).", "Measured on BaO2 (I4/mmm): refractive index 1.775 (at 589 nm, middle principal value)."], "ground_state": {"method": "r²SCAN", "program": "dft", "energy_above_hull_meV_per_atom": 23, "magnetic_order": "none"}, "notes_on_the_results": {"notes": ["The remaining notes are on the crystal's structure and ground state.", "The crystal lies 23 meV per atom above another structure of this formula, a measured one (COD 9013413) in space group I4/mmm."]}, "run_times": {"this_property": ["HSE06 single point (12 atoms, 18 k-points): 10 s on 16 vCPUs (AMD EPYC).", "HSE06 DFPT permittivity and Born charges with their ground state (12 atoms, 18 k-points, further k-points of its own for the field's response): 35 s on 16 vCPUs (AMD EPYC).", "Together these used 12 vCPU-minutes."]}}